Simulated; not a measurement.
{"formula": "SrCu2ZnGa", "space_group": "Imm2", "property": "orbital make-up of the electronic states", "method": {"name": "r²SCAN, with Löwdin's projections of the states", "program": "our DFT code", "known_error": "In our tests on 61 crystals, our DFT code and VASP agreed within 0.05 eV on a centre and 1 point on a share nine times in ten, but another choice of orbitals often changes a share by 10 to 60% of itself, and typically moves a centre by 0.1 eV, or by 0.3 for an early metal's d and 0.7 for a metal's p."}, "notes": ["Our DFT code projects the states on free atoms' orbitals, made orthogonal by Löwdin's method, and our own script averages over energy, so counts and shares are approximate.", "A shell's centre is the mean energy of the middle 80% of its filled states, over all its element's atoms, and its marks are the means around their 10% and 90% points. Its count includes its share of the bonds, so a formally empty shell has one too.", "In our tests against measurement (in arXiv:1505.05245 and arXiv:2007.11150), r²SCAN put the d states of Zn and Cd 1.6 to 3.2 eV too high.", "Energies are from the Fermi level, and states are counted down to −12 eV, or −17 for Zn 3d, Ga 4s and Ga 4p. A shell may have gaps between its marks, so its centre is a mean and needn't be a level. Weight in a distant band can pull a mark far out, and the centre too.", "Densities of states are of both spins, and are converged to about 5%, except beside narrow peaks and in dips. Those at the Fermi level are averaged over about 0.1 eV, so beside a steep edge they take in its tail.", "The rest of the states lies in shells that aren't named, such as most elements' outer s, or in no orbital, as between the atoms. Most metals' empty p shells aren't projected on, so their neighbours' counts and shares take in part of that weight.", "The empty d shell of Sr is projected on for the shares, and not for the counts.", "The d shell of Sr is wide enough to take in part of the neighbours' states, so its weight at the Fermi level can be too high."], "structure": {"cell": {"a": 4.239, "b": 4.322, "c": 10.241}, "sites": [["Sr", "2a", 0, 0, 0], ["Cu", "2a", 0, 0, 0.3748], ["Cu", "2b", 0, 0.5, 0.2538], ["Zn", "2a", 0, 0, 0.6223], ["Ga", "2b", 0, 0.5, 0.7556]], "relaxed_in": "r²SCAN", "starting_structure": "a calculated one from the Alexandria database"}, "values": {"filled_shells": {"Cu 3d": {"electrons_per_atom": 9.8, "centre_eV": -2.95, "lower_mark_eV": -3.7, "upper_mark_eV": -2.1}, "Zn 3d": {"electrons_per_atom": 10.0, "centre_eV": -7.39, "lower_mark_eV": -7.6, "upper_mark_eV": -7.2}, "Ga 4s": {"electrons_per_atom": 1.6, "centre_eV": -6.16, "lower_mark_eV": -8.4, "upper_mark_eV": -1.7}, "Ga 4p": {"electrons_per_atom": 3.1, "centre_eV": -2.43, "lower_mark_eV": -5.6, "upper_mark_eV": -0.3}}, "states_at_the_fermi_level_per_eV_per_atom": 0.4, "mean_states_per_eV_per_atom_in_ranges_from_the_fermi_level": {"−1.5 to 0 eV": 0.42, "−0.3 to 0 eV": 0.43, "0 to 0.3 eV": 0.36, "0 to 1.5 eV": 0.4}, "shares_at_the_fermi_level_percent": {"Ga 4p": 39, "Sr 4d": 23, "Cu 3d": 10, "Ga 4s": 2, "Zn 3d": 1, "the rest": 26}, "states_at_the_fermi_level_per_eV_per_atom_of_its_element": {"Sr 4d": 0.46, "Cu 3d": 0.099, "Zn 3d": 0.01, "Ga 4s": 0.044, "Ga 4p": 0.77}}, "ground_state": {"method": "r²SCAN", "program": "our DFT code", "energy_above_hull_meV_per_atom": 92, "magnetic_order": "none"}, "notes_on_the_results": {"notes": ["Within 1.5 eV of the Fermi level the density of states, per eV and atom and averaged over about 0.1 eV, is highest (0.52) at −0.95 eV. Within 1.5 eV of the Fermi level it is lowest (0.30) at −1.25 eV."]}, "run_times": {"this_property": ["Our DFT code, r²SCAN single point with density of states, 2 runs (5 atoms, 9×9×9 k-mesh, 17×17×17 k-mesh for the density of states): 27 to 31 s each on 16 vCPUs (AMD EPYC).", "Of these, the runs added for the analysis of the shells (methods run: r²SCAN) used 8.3 vCPU-minutes.", "Of these, the runs added for the analysis of the Fermi level (methods run: r²SCAN) used 7.2 vCPU-minutes.", "A calculation may also rest on runs that weren't added for it."]}}